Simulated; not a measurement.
{"material": "amorphous Hf₅₀Si₅₀ oxynitride with 50% N", "nominal_atomic_percent": {"Hf": 19.23, "N": 30.77, "O": 30.77, "Si": 19.23}, "how_its_cells_were_made": "The learned potential PET-MAD-S 1.6 cooled 6 melts of about 104 atoms (starting temperature 4100 to 4500 K) at 91 to 99 K/ps, with its pressure corrected to DFT's, to 45% of their starting temperature, and then to 300 K in a few ps. VASP, in r²SCAN+rVV10 without spin, then relaxed each glass's atoms and volume at 0 K. Springs kept the hot anions from pairing. So fast a quench leaves more disorder than a real glass has, and the composition may really crystallise or unmix.", "cell": "Number 6 of 6. One cell's values scatter about the glass's.", "atoms_in_the_cell": {"Hf": 20, "N": 32, "O": 32, "Si": 20}, "structure": {"method": "A learned potential's quench, last relaxed in r²SCAN+rVV10 by our DFT code.", "cubic_cell_side_angstrom": 10.898, "positions_angstrom": {"Hf": [[3.96, 4.78, 5.59], [5.07, 9.63, 10.04], [5.47, 7.12, 7.3], [2.42, 6.77, 3.49], [6.52, 9.64, 4.77], [10.81, 1.28, 8.62], [10.85, 6.21, 1.24], [5.06, 2.55, 0.14], [7.66, 8.91, 1.56], [9.79, 7.06, 4.23], [8.86, 3.87, 3.33], [1.69, 8.63, 9.39], [4.98, 1.81, 7.41], [7.97, 1.39, 1.8], [9.87, 9.55, 10.39], [5.23, 0.19, 2.19], [7.69, 1.11, 9.45], [9.32, 3.73, 10.41], [8.08, 9.27, 7.94], [2.48, 0.4, 0.3]], "N": [[8.81, 7.24, 2.13], [8.92, 2.41, 8.32], [5.29, 8.91, 6.25], [9.81, 5.74, 6.85], [2.75, 10.27, 5.3], [3.59, 3.16, 7.0], [8.14, 10.05, 6.01], [7.49, 7.03, 8.13], [5.08, 3.33, 4.26], [5.53, 0.46, 4.42], [6.12, 7.91, 3.26], [5.67, 5.96, 5.59], [9.04, 4.85, 1.29], [5.59, 9.19, 1.12], [4.54, 4.21, 1.32], [0.49, 3.94, 0.43], [1.29, 1.4, 6.96], [8.11, 8.48, 10.35], [9.23, 10.7, 8.8], [6.0, 1.94, 1.82], [10.24, 5.07, 4.15], [6.83, 5.25, 2.97], [9.71, 2.45, 2.17], [2.52, 6.49, 5.42], [3.45, 8.52, 3.11], [6.7, 2.17, 6.31], [4.5, 0.56, 0.13], [5.43, 7.76, 9.38], [0.94, 10.49, 9.71], [2.85, 8.57, 7.56], [1.14, 3.16, 8.76], [1.16, 4.03, 6.03]], "O": [[3.1, 9.27, 10.58], [3.22, 0.17, 2.48], [4.05, 0.04, 7.65], [2.83, 5.03, 10.3], [4.01, 5.46, 3.51], [7.49, 4.46, 7.44], [2.02, 5.7, 1.7], [9.2, 3.36, 5.73], [0.05, 7.75, 5.73], [1.2, 6.78, 7.99], [1.16, 1.28, 1.54], [10.89, 10.26, 6.14], [10.27, 1.77, 10.58], [4.21, 6.86, 1.17], [9.9, 10.03, 1.53], [0.5, 7.24, 2.88], [7.93, 0.01, 0.3], [7.68, 2.63, 0.02], [9.11, 5.37, 9.38], [10.03, 8.27, 8.2], [6.9, 6.26, 0.25], [7.91, 7.18, 4.92], [10.0, 0.54, 4.04], [0.31, 7.73, 10.75], [6.54, 10.47, 8.72], [7.37, 10.49, 2.8], [1.13, 9.92, 3.22], [9.65, 9.18, 3.95], [3.79, 5.98, 7.55], [2.86, 2.45, 10.66], [5.82, 2.26, 9.13], [7.6, 2.3, 3.78]], "Si": [[2.55, 6.95, 7.02], [4.8, 8.05, 2.14], [1.83, 3.7, 10.19], [8.48, 5.65, 7.91], [10.5, 4.49, 5.76], [3.82, 9.67, 6.65], [6.56, 6.52, 4.26], [10.5, 10.25, 2.99], [1.86, 3.05, 7.17], [6.18, 2.07, 4.63], [1.41, 0.09, 6.05], [8.08, 3.01, 6.93], [3.44, 5.43, 0.89], [7.8, 5.94, 1.6], [9.56, 10.31, 5.21], [6.99, 7.29, 9.84], [0.09, 2.38, 1.12], [10.68, 7.16, 7.2], [5.16, 4.36, 2.92], [2.71, 9.96, 3.58]]}}, "density": {"method": "The volume that VASP's r²SCAN+rVV10 gave after the learned potential's quench.", "known_error": "It was 4% from the measured density (root mean square) in 45 oxide glasses and dense films.", "g_per_cm3": 6.53}, "thermal_conductivity": {"method": "Calculated by the harmonic theory of Allen and Feldman, in r²SCAN+rVV10 without spin, by our plane-wave PAW DFT code. That relaxed the cell's atoms again at its volume, to 0.003 eV/Å, and found its force constants by perturbation theory, at 500 eV and Γ. They were interpolated to 4×4×4 wavevectors, with the long-ranged forces of the Born charges. A mode's diffusivity sums its couplings to the others by the heat flux, and we gave that sum's delta function a Gaussian's standard deviation of 1.4 meV, which is four spacings of the lower half of the modes. The modes have Bose–Einstein statistics, and the structure is frozen at every temperature. Anharmonicity, the long free paths of sound waves, any electrons' heat and a film's interfaces are left out.", "known_error": "It usually reads low, and it failed its check on films. For about 55 bulk oxide glasses at room temperature, it gave a median 0.8 of the measured value, and 0.65 to 1.1 for eight in ten. About a quarter of those were measured as diffusivities, which we multiplied by our own heat capacities. For 19 oxide and nitride films the median was 0.8 too, but that range was 0.5 to 1.6, and it predicted the changes between one laboratory's films no better than assuming none. In–Zn and In–Ga–Zn oxides read 0.45 to 0.75, and no oxide of Hf or Zr could be checked. Other temperatures are nearly unchecked, and the cold values can be much lower still, as Si₃N₄'s was at 100 K.", "cautions": ["Some of these results are doubtful; see the notes after them."], "at_300_k_w_per_m_k": 0.668, "along_x_y_and_z_at_300_k_w_per_m_k": [0.72, 0.637, 0.648], "by_temperature_w_per_m_k": {"100 K": 0.312, "150 K": 0.434, "200 K": 0.532, "250 K": 0.609, "300 K": 0.668, "400 K": 0.748, "500 K": 0.797, "600 K": 0.827}, "notes_on_the_results": {"cautions": ["In this cell, some interpolated modes away from Γ are imaginary, and are left out."]}}, "dielectric_response": {"method": "Perturbation theory in r²SCAN+rVV10 by our DFT code, on a shifted 2×2×2 mesh, with the ions' part from the harmonic modes at Γ. One soft mode can dominate that part in a cell.", "known_error": "These weren't themselves checked against measurements. In 356 oxide cells both constants were a median 2% above those of a method in VASP, whose static constant erred by about 25% against measured oxides. That one was 1.6 to 1.8 times too high for five of nine films with much La or Zr, and only 0.4 to 0.6 of the four highest measured constants, those of Nb₂O₅, SrTa₂O₆, LaLuO₃ and a bismuth borate.", "electronic_dielectric_constant": 4.53, "static_dielectric_constant": 19.8, "mean_born_charges_e": {"Hf": 4.56, "N": -2.74, "O": -2.25, "Si": 3.43}}, "run_times": ["r²SCAN+rVV10 relaxation, perturbation theory with a field and Allen–Feldman sums in our DFT code (104 atoms): 672 s on 16 vCPUs (AMD EPYC)."]}